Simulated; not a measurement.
{"formula": "Eu2PdSi3", "space_group": "P6/mmm", "property": "Bader charges", "method": {"name": "r²SCAN, with Bader's analysis of the density", "program": "our DFT code", "known_error": "In our tests on over 100 crystals, our DFT code's and VASP's mean charges of an element differed by 0.01 e in the median, and by about 0.3 e at most, in perchlorates, where our DFT code's match a calculation with all the electrons."}, "notes": ["Sites are numbered by element in the order of the structure's list, and are given only where an element's atoms differ by 0.05 e or more.", "A Bader charge is not an oxidation state: in a salt it's usually smaller, and in an alloy it also counts how the atoms share the space.", "Our own script averages the atoms' charges, and gives any maximum of the density on a bond between two like atoms of a non-metal or metalloid to those atoms.", "Electrons between the atoms, as in an electride, count as an atom's unless the density has a maximum there.", "The remaining notes are on the crystal's structure and ground state.", "r²SCAN puts Eu's filled 4f levels too high, which narrows the gap of a compound of divalent Eu or closes it, and its volume can be 5% too small.", "r²SCAN can choose the wrong magnetic order in a metal."], "caution": "The crystal's structure or ground state is in some doubt; see the notes after the results.", "structure": {"cell": {"a": 8.283, "c": 4.321}, "sites": [["Eu", "1a", 0, 0, 0], ["Eu", "3f", 0.5, 0, 0], ["Pd", "2d", "1/3", "2/3", 0.5], ["Si", "6m", 0.1647, 0.3294, 0.5]], "relaxed_in": "r²SCAN", "starting_structure": "a measured one from the Crystallography Open Database"}, "values": {"mean_charges_e": {"Eu": 1.38, "Pd": -1.07, "Si": -0.56}, "charges_of_unlike_sites_e": {"Eu1": 1.33, "Eu2": 1.39}, "mean_basin_volumes_Å3": {"Eu": 19.5, "Pd": 24.2, "Si": 21.7}}, "ground_state": {"method": "r²SCAN", "program": "our DFT code", "energy_above_hull_meV_per_atom": 0, "magnetic_order": "ferrimagnetic"}, "notes_on_the_results": {"notes": ["The remaining notes are on the crystal's structure and ground state.", "Learned potentials relaxed some other structures of this formula and put them higher, and DFT didn't calculate them, so one may still be lower."]}, "run_times": {"this_property": ["Our DFT code, r²SCAN single point with Bader charges (12 atoms, 432 k-points, spin-polarised): 37 s on 16 vCPUs (AMD EPYC)."]}}